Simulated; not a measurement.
{"property": "capture of carriers at a defect's level", "host": "wurtzite GaN", "formula": "GaN", "space_group": "P6_3mc", "defect": "Ga on a site of N", "symbol": "Ga_N", "level": "(+2/+1)", "series": ["Capture at the levels of Ga_N in wurtzite GaN", "Capture at the (+2/+1) level of Ga_N in wurtzite GaN, alone and with a neighbouring defect", "Capture at the (+2/+1) level of defects on a site of N in wurtzite GaN", "Capture at the (+2/+1) level of Ga on an anion's site, in several hosts"], "method": "Every value is calculated by DFT, and not measured, in our plane-wave PAW DFT code. Each is under its method's name: the screened hybrid HSE06; DD-r²SCAN, which is r²SCAN with a share of 1/ε∞ = 0.184 of unscreened exact exchange; the middle-range hybrid HISS; or plain r²SCAN, whose gap is too narrow. The cell has 156 sites, on r²SCAN's lattice, with one mean-value k-point and smooth cutoffs centred on 480 eV (HSE06 and HISS) and 510 eV (DD-r²SCAN and r²SCAN). Each charge's start came from a search of many sites, shapes and spins in r²SCAN and HSE06. HSE06 relaxed those starts. To find two states that a downhill path joins, one charge's structure is then given the other charge and relaxed. Each method relaxed both states at those spins, and followed each along the line through the minima, with closed shells kept unpolarised. Lower electronic states were searched for at both minima's structures, and not at the other points. The points take a looser SCF tolerance than the default, which moved a test's energy by under 0.2 meV. Where the carrier leaves its orbital on the defect, the difference of the two curves is extended as a straight line. Levels have Kumagai and Oba's correction (Phys. Rev. B 89, 195205), and count from that method's own band edges. The ions beyond the cell are added, as a second vibration that a point charge displaces, to the relaxation energies, Huang–Rhys factors, light, barriers and cross-sections. Cross-sections follow Alkauskas, Yan and Van de Walle (Phys. Rev. B 90, 075202), on each method's anharmonic curves. All take HSE06's electron–phonon coupling with the bands within 26 meV of the edge, uncorrected for the cell's charge, and a point charge's Sommerfeld factor at HSE06's harmonic mean mass. That analysis is by our own code. There is no spin–orbit coupling, dispersion term, vibrational entropy or narrowing of the gap by vibrations.", "lab_check": {"result": "This kind missed most of the marks that were set before it was compared with measurements. Only its levels passed. The figures are HSE06's, mostly for Si, Ge and GaN, and no gate oxide or silicon nitride was checked.", "levels": "Passed in HSE06 and DD-r²SCAN, and missed in the other two. 55 of 57 were found, and missed by 0.13 eV on average (10% of the gap), and by up to 0.67. DD-r²SCAN's missed by 0.13, HISS's by 0.18 and r²SCAN's by 0.28. Differences within a host missed by 0.14 eV, which is 90% of their mean size, though those over 0.2 eV had the right sign in 93% of pairs. The only three in oxides (Ga₂O₃ and ZnO) were all about 0.4 eV too shallow (34 to 71% of their depth). HSE06's gaps of GaN and AlN are 8% too narrow, and the other hybrids' 5 to 16% too wide. Oxides' gaps may be further off.", "relaxation_energies": "Missed. 20 were too large by 0.17 eV on average (53% of the measured mean), as an offset and not a factor, and the other hybrids' were larger still. In GaN about 0.07 eV of that comes from how the measured ones are defined. Changes within a host were good to 28%, and those over 0.1 eV had the right sign in 96% of pairs. Ten phonon energies were 37% too low, largely as they leave out the ions beyond the cell.", "light": "Missed. All 16 energies were too low, by 0.45 eV on average (17%; DD-r²SCAN's missed by 12% and HISS's by 11%) and by up to 1.3 in ZnO, though changes over 0.2 eV within a host all had the right sign. Ten widths in GaN were within 11% on average, but their order was unreliable.", "cross_sections": "Missed badly. 30 of 44 got a value. The 16 that release under three times their relaxation energy were off by a median factor of 10, and by up to 10⁵. The other 14 were off by a median factor of about 6,000, and by up to 10¹⁰ or more, nearly all too low, as were all 7 at attractive centres.", "barriers": "Missed. The cross-sections' own had a value for only 11, which missed by 0.02 eV on average, or as much as their size. Of the 16 classical barriers on the curves, 8 were under 0.1 eV, and the rest were 0.12 to 2.3 eV. So a high barrier or a small cross-section here doesn't show that the real capture is slow."}, "known_error": "A random sample, of 69 levels of 25 defects, was repeated in HSE06 in a cell about twice as large, at one k-point. In gaps over 2 eV the levels moved by 0.3% of the gap on average, the relaxation energies by 1.5% of their mean and the barriers by 5% of theirs. In narrower gaps those were 1.3%, 7% and 27%, the last mostly in a few cases. Cross-sections typically moved under twofold, but at worst by over 10⁵ (in Ge). By the later, fuller set of those repeats, about one in nine distances between the minima, and one in seven Huang–Rhys factors, moved by 10% or more. Searching 26 crossings in all coordinates changed their barriers by about 20% of their mean, and lowered 5 by over 0.1 eV. In a small cell, VASP's HSE06 repeated 172 sums of the two relaxation energies to 0.3% of their mean in the wider gaps, and to 0.5% in the narrower. In one more it ended in another electronic state, and was 55% higher. A barrier that rests on an extended curve is rough. Searching 47 defects again, with three times the random moves, found a state that was over 0.1 eV lower at 5 of their 154 stable charges (3%), all in oxides.", "definitions": "Q is the mass-weighted distance along the straight line from the higher charge's minimum (x = 0) to the lower's (x = 1). A charge's relaxation energy is its energy at the other's structure above its own minimum. Its phonon energy is from the cell's curvature along Q about that minimum, and its Huang–Rhys factor counts the phonons in its relaxation. A barrier on the curves is the least classical energy at which the two states meet, with the carrier at its band's edge. Tunnelling or a crossing off the line can make a real activation energy far lower, and a repulsive centre's field adds to it. Marcus's is (released − λ)²/4λ, for the mean relaxation energy λ, where the two are within twofold. A capture is inverted if it releases more than the final charge's relaxation energy. Light's energies are vertical ones, between the level and that band's edge. They're given where they lie in the gap and both charges keep the carrier on the defect, and don't show that it glows. A width is at half height, for a Gaussian. It takes one vibration along the line for all those in the cell, and so is narrower than they would give wherever soft and stiff ones both take part. A cross-section is for direct capture by many phonons alone, into one final structure, and is the coefficient over √(3kT/m), with the density-of-states mass. It leaves out capture through excited or hydrogen-like states, other vibrations, Auger capture and light, so a real one can be far larger. The carrier is taken to be in its band, though many oxides trap holes by themselves. A host's atom between the sites, with an empty site beside it, has sometimes just swung aside by about 1 Å, with its bonds whole. A small v is a vacancy.", "notes_with_values_in_HSE06_unless_they_name_another_method": ["Some of these results are doubtful; see the notes after them."], "band_gap_eV": {"HSE06": 3.21, "DD-r²SCAN": 3.69, "HISS": 4.06, "r²SCAN": 2.36}, "level_above_valence_band_eV": {"HSE06": 1.21, "DD-r²SCAN": 1.32, "HISS": 1.48, "r²SCAN": 0.64}, "distance_between_the_minima_u½Å": {"HSE06": 2.97, "DD-r²SCAN": 2.76, "HISS": 2.89, "r²SCAN": 2.26}, "longest_move_of_an_atom_Å": {"HSE06": 0.3, "DD-r²SCAN": 0.28, "HISS": 0.29, "r²SCAN": 0.21}, "part_of_each_relaxation_energy_from_ions_beyond_the_cell_eV": 0.14, "states": [{"charge": 2, "net_spin_μB": 2, "structure_in_HSE06": "One Ga lies on a 4-fold site of N, with 4 Ga at 2.37 to 2.58 Å.", "relaxation_energy_eV": {"HSE06": 0.61, "DD-r²SCAN": 0.61, "HISS": 0.73, "r²SCAN": 0.47}, "phonon_energy_meV": {"HSE06": 21, "DD-r²SCAN": 22, "HISS": 23, "r²SCAN": 24}, "Huang_Rhys_factor": {"HSE06": 24.0, "DD-r²SCAN": 22.0, "HISS": 27.0, "r²SCAN": 15.0}}, {"charge": 1, "net_spin_μB": 3, "structure_in_HSE06": "One Ga lies on a 4-fold site of N, with 4 Ga at 2.33 to 2.34 Å.", "relaxation_energy_eV": {"HSE06": 0.8, "DD-r²SCAN": 0.82, "HISS": 0.91, "r²SCAN": 0.67}, "phonon_energy_meV": {"HSE06": 28, "DD-r²SCAN": 30, "HISS": 31, "r²SCAN": 32}, "Huang_Rhys_factor": {"HSE06": 25.0, "DD-r²SCAN": 24.0, "HISS": 26.0, "r²SCAN": 18.0}}], "electron_capture": {"reaction": "Ga_N(+2) + e⁻ → Ga_N(+1)", "centre": "attractive", "energy_released_eV": {"HSE06": 2.01, "DD-r²SCAN": 2.37, "HISS": 2.58, "r²SCAN": 1.73}, "Marcus's_barrier_eV": {"HSE06": 0.6, "DD-r²SCAN": 0.97, "HISS": 0.94, "r²SCAN": 0.59}, "emitted_light_eV": {"HSE06": 1.21, "DD-r²SCAN": 1.56, "HISS": 1.67, "r²SCAN": 1.06}, "its_width_at_0_K_eV": {"HSE06": 0.4, "DD-r²SCAN": 0.42, "HISS": 0.43, "r²SCAN": 0.4}, "absorbed_light_that_frees_the_carrier_eV": {"HSE06": 2.62, "DD-r²SCAN": 2.98, "HISS": 3.31, "r²SCAN": 2.2}, "doubts_on_the_cross_section": "An attractive centre often captures much faster through its hydrogen-like states.", "direct_multiphonon_cross_section_at_300_K_cm²": {"HSE06": 6.4e-20, "DD-r²SCAN": 3.3e-22, "HISS": 4.3e-23, "r²SCAN": 9.8e-19}, "its_range_among_the_hybrids_in_decades": 3.2, "in_HSE06": {"coupling_eV_per_u½Å": 0.015, "coupling_taken_at": "Ga_N(+2)", "Sommerfeld_factor_at_300_K": 15.0, "coefficient_at_300_K_cm³_per_s": 1.7e-12, "cross_section_cm²": {"150 K": 6.9e-21, "450 K": 4e-19}, "its_activation_energy_near_300_K_eV": 0.11}}, "hole_capture": {"reaction": "Ga_N(+1) + h⁺ → Ga_N(+2)", "centre": "repulsive", "energy_released_eV": {"HSE06": 1.21, "DD-r²SCAN": 1.32, "HISS": 1.48, "r²SCAN": 0.64}, "barrier_rests_on_an_extended_curve_in": "HSE06, DD-r²SCAN, HISS and r²SCAN", "barrier_on_the_curves_eV": {"r²SCAN": 0.0}, "Marcus's_barrier_eV": {"HSE06": 0.09, "DD-r²SCAN": 0.13, "HISS": 0.13, "r²SCAN": 0.0}, "emitted_light_eV": {"HSE06": 0.59, "DD-r²SCAN": 0.71, "HISS": 0.75, "r²SCAN": 0.16}, "its_width_at_0_K_eV": {"HISS": 0.38}, "absorbed_light_that_frees_the_carrier_eV": {"HSE06": 2.01, "DD-r²SCAN": 2.13, "HISS": 2.39, "r²SCAN": 1.3}, "doubts_on_the_cross_section": "The coupling along the line is very weak, as it is where symmetry forbids it, so other vibrations, or a band just past the edge, may carry the capture.", "direct_multiphonon_cross_section_at_300_K_cm²": {"HSE06": 9.8e-21, "DD-r²SCAN": 2.2e-21, "HISS": 8.7e-22, "r²SCAN": 1.5e-19}, "its_range_among_the_hybrids_in_decades": 1.1, "in_HSE06": {"coupling_eV_per_u½Å": 0.0012, "coupling_taken_at": "Ga_N(+2)", "Sommerfeld_factor_at_300_K": 0.0056, "coefficient_at_300_K_cm³_per_s": 9.8e-14, "cross_section_cm²": {"150 K": 1e-21, "450 K": 3.6e-20}, "its_activation_energy_near_300_K_eV": 0.08}}, "agreement_between_methods": {"the_level_lies": {"in the gap's lower half": "HSE06, DD-r²SCAN, HISS and r²SCAN"}, "the_lower_barrier_on_the_curves_is": {"the hole's": "HSE06, DD-r²SCAN, HISS and r²SCAN"}, "the_electron's_capture_is": {"inverted": "HSE06, DD-r²SCAN, HISS and r²SCAN"}, "the_hole's_capture_is": {"inverted": "HSE06, DD-r²SCAN, HISS and r²SCAN"}, "range_of_λ_among_the_hybrids_as_percent_of_its_mean": 15}, "atoms_in_HSE06": {"orbital_that_takes_the_carrier": "By Löwdin's projections at x = 0.5 and one k-point, which can make like atoms differ, it has 42% on Ga1 (mostly p), 12% on Ga5 (mostly p), 7% on N1 (mostly p), 6% on N2 (mostly p) and 6% on N3 (mostly p), and 5% on the half of the atoms that is furthest from the defect.", "bonds_and_near_distances_that_change_most_Å_from_+2_to_+1": ["N7–Ga5 2.363 → 2.768", "Ga5–Ga1 2.584 → 2.339", "Ga8–Ga5 2.733 → 2.921", "Ga5–Ga7 2.731 → 2.918", "N7–Ga9 2.049 → 1.972", "Ga6–N1 2.006 → 1.951"], "columns": "atom | place at x = 0, in Å from the defect's middle | move to x = 1, in Å | moments at x = 0 and 1, in μB | Bader charges likewise", "nearest_atoms": ["Ga1 | 0.00 0.00 0.00 | 0.00 0.00 0.05 | 0.65 0.94 | 0.00 -0.26", "Ga2 | 1.92 1.10 0.86 | -0.03 -0.02 0.03 | 0.18 0.22 | 1.40 1.38", "Ga3 | -0.01 -2.22 0.85 | 0.00 0.04 0.04 | 0.18 0.22 | 1.40 1.38", "Ga4 | -1.92 1.10 0.85 | 0.03 -0.02 0.04 | 0.18 0.22 | 1.40 1.38", "Ga5 | -0.01 0.00 -2.58 | 0.00 0.00 0.30 | 0.02 0.21 | 1.56 1.41", "N1 | 1.63 0.94 -2.50 | 0.01 0.01 -0.06 | 0.01 0.07 | -1.66 -1.67", "N2 | -0.01 -1.89 -2.51 | 0.00 -0.01 -0.06 | 0.01 0.07 | -1.66 -1.67", "N3 | -1.64 0.94 -2.51 | -0.01 0.01 -0.06 | 0.01 0.07 | -1.66 -1.67", "N4 | 1.64 2.83 0.12 | 0.00 -0.01 0.00 | 0.07 0.07 | -1.66 -1.66", "N5 | 3.28 -0.01 0.12 | -0.01 0.01 0.00 | 0.07 0.07 | -1.66 -1.66", "N6 | -3.29 -0.01 0.12 | 0.01 0.01 0.00 | 0.07 0.07 | -1.66 -1.66", "Ga6 | 1.68 0.97 -4.51 | -0.04 -0.03 0.00 | 0.00 0.01 | 1.68 1.69", "Ga7 | 0.00 -1.94 -4.51 | 0.00 0.05 0.00 | 0.00 0.01 | 1.68 1.69", "Ga8 | -1.69 0.97 -4.51 | 0.04 -0.03 0.00 | 0.00 0.01 | 1.68 1.69", "N7 | 0.00 0.00 -4.95 | 0.00 0.00 -0.11 | 0.00 0.00 | -1.72 -1.70", "Ga9 | -0.01 0.00 -7.00 | 0.00 0.00 -0.03 | 0.00 0.00 | 1.69 1.69"]}, "curves_in_HSE06": {"columns": "x | Q in u½Å | the cell's energy in eV above its own minimum, of Ga_N(+2) | of Ga_N(+1). Brackets mark a point that the curve leaves out, as one charge's electrons are changing their state there or before it, and a dash one that wasn't obtained.", "points": ["-1.73 | -5.15 | 2.705 | (4.865)", "-1.42 | -4.22 | 1.496 | (3.596)", "-1.05 | -3.12 | 0.679 | 2.473", "-0.54 | -1.61 | 0.152 | 1.433", "0.00 | 0.00 | 0.000 | 0.658", "0.25 | 0.74 | 0.030 | 0.390", "0.50 | 1.49 | 0.121 | 0.183", "0.75 | 2.23 | 0.278 | 0.048", "1.00 | 2.97 | (0.469) | 0.000", "1.43 | 4.25 | (0.813) | 0.165", "1.81 | 5.38 | (1.424) | 0.626", "2.18 | 6.48 | (2.364) | 1.424", "2.55 | 7.58 | (3.700) | 2.627"]}, "host_crystal": {"primitive_cell_Å": ["3.1839 0.0000 0.0000", "-1.5920 2.7574 0.0000", "0.0000 0.0000 5.1846"], "supercell_matrix": [[3, -1, 1], [-2, -3, 2], [1, -2, -2]], "nearest_image_Å": 12.6, "means_over_directions_in_r²SCAN": {"optical_permittivity": 5.43, "static_permittivity": 9.95, "mean_longitudinal_optical_phonon_meV": 91}, "masses_of_one_band_and_valley_in_HSE06": {"electron": {"density_of_states": 0.2, "harmonic_mean": 0.2}, "hole": {"density_of_states": 1.4, "harmonic_mean": 0.51}}}, "notes_on_the_results": {"notes_with_values_in_HSE06_unless_they_name_another_method": ["In HSE06, DD-r²SCAN and r²SCAN the carrier changes its orbital on the defect between the minima. The curves keep to one orbital, so barriers beyond that change are less sure."]}, "run_times": ["HSE06 relaxation and search for lower electronic states in our DFT code, 3 runs (156 atoms): 20 to 30 s each on one H200.", "HSE06 in our DFT code: both charges' relaxations, the points of both curves, and the searches for lower electronic states (156 atoms): 255 s on one H200.", "HSE06 relaxation of the perfect supercell, and band edges in the primitive cell, in our DFT code (156 atoms): 19 s on one H200.", "HSE06 electron–phonon couplings with the band edges in our DFT code (156 atoms): 131 s on one H200.", "DD-r²SCAN in our DFT code: both charges' relaxations, the points of both curves, and the searches for lower electronic states (156 atoms): 324 s on one H200.", "DD-r²SCAN relaxation of the perfect supercell, and band edges in the primitive cell, in our DFT code (156 atoms): 17 s on one H200.", "HISS in our DFT code: both charges' relaxations, the points of both curves, and the searches for lower electronic states (156 atoms): 242 s on one H200.", "HISS relaxation of the perfect supercell, and band edges in the primitive cell, in our DFT code (156 atoms): 28 s on one H200.", "r²SCAN in our DFT code: both charges' relaxations, the points of both curves, and the searches for lower electronic states (156 atoms): 1,060 s on 32 vCPUs (AMD EPYC).", "r²SCAN relaxation of the perfect supercell, and band edges in the primitive cell, in our DFT code (156 atoms): 12 s on one H200."]}